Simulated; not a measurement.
{"formula": "Mg3Au12Ga", "space_group": "P4/mmm", "property": "orbital make-up of the electronic states", "method": {"name": "r²SCAN, with Löwdin's projections of the states", "program": "our DFT code", "known_error": "In our tests on 61 crystals, our DFT code and VASP agreed within 0.05 eV on a centre and 1 point on a share nine times in ten, but another choice of orbitals often changes a share by 10 to 60% of itself, and typically moves a centre by 0.1 eV, or by 0.3 for an early metal's d and 0.7 for a metal's p."}, "notes": ["Our DFT code projects the states on free atoms' orbitals, made orthogonal by Löwdin's method, and our own script averages over energy, so counts and shares are approximate.", "A shell's centre is the mean energy of the middle 80% of its filled states, over all its element's atoms, and its marks are the means around their 10% and 90% points. Its count includes its share of the bonds, so a formally empty shell has one too.", "Energies are from the Fermi level, and states are counted down to −12 eV, or −17 for Ga 4s and Ga 4p. A shell may have gaps between its marks, so its centre is a mean and needn't be a level. Weight in a distant band can pull a mark far out, and the centre too.", "Densities of states are of both spins, and are converged to about 5%, except beside narrow peaks and in dips. Those at the Fermi level are averaged over about 0.1 eV, so beside a steep edge they take in its tail.", "These states are calculated without spin–orbit coupling, which would split Au 5d."], "caution": "Some of these results are doubtful; see the notes after them.", "values": {"filled_shells": {"Au 5d": {"electrons_per_atom": 9.8, "centre_eV": -4.83, "lower_mark_eV": -6.6, "upper_mark_eV": -3.0}, "Ga 4s": {"electrons_per_atom": 1.5, "centre_eV": -6.39, "lower_mark_eV": -9.6, "upper_mark_eV": -1.4}, "Ga 4p": {"electrons_per_atom": 2.5, "centre_eV": -4.22, "lower_mark_eV": -7.8, "upper_mark_eV": -0.5}}, "states_at_the_fermi_level_per_eV_per_atom": 0.3, "mean_states_per_eV_per_atom_in_ranges_from_the_fermi_level": {"−1.5 to 0 eV": 0.26, "−0.3 to 0 eV": 0.29, "0 to 0.3 eV": 0.33, "0 to 1.5 eV": 0.27}, "shares_at_the_fermi_level_percent": {"Au 5d": 23, "Ga 4p": 11, "Ga 4s": 3, "the rest": 63}, "states_at_the_fermi_level_per_eV_per_atom_of_its_element": {"Au 5d": 0.092, "Ga 4s": 0.16, "Ga 4p": 0.55}}, "structure": {"cell": {"a": 4.112, "c": 16.351}, "sites": [["Mg", "1a", 0, 0, 0], ["Mg", "2g", 0, 0, 0.2504], ["Au", "1c", 0.5, 0.5, 0], ["Au", "1d", 0.5, 0.5, 0.5], ["Au", "2h", 0.5, 0.5, 0.2503], ["Au", "4i", 0, 0.5, 0.1251], ["Au", "4i", 0, 0.5, 0.375], ["Ga", "1b", 0, 0, 0.5]], "relaxed_in": "r²SCAN", "starting_structure": "a calculated one from the Alexandria database"}, "ground_state": {"method": "r²SCAN", "program": "our DFT code", "energy_above_hull_meV_per_atom": 43, "magnetic_order": "none"}, "notes_on_the_results": {"notes": ["Within 1.5 eV of the Fermi level the density of states, per eV and atom and averaged over about 0.1 eV, is highest (0.40) at −0.60 eV. Within 1.5 eV of the Fermi level it is lowest (0.14) at −1.35 eV.", "The rest of the states lies in shells that aren't named, such as most elements' outer s, or in no orbital, as between the atoms. At the Fermi level it is so large that the named shells are a poor description. Most metals' empty p shells aren't projected on, so their neighbours' counts and shares take in part of that weight."]}, "run_times": {"this_property": ["Our DFT code, r²SCAN single point with density of states (16 atoms, 243 k-points, 1,024-point k-mesh for the density of states): 46 s on 16 vCPUs (Intel Xeon)."]}}